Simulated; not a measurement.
{"formula": "Y4PtIn3", "space_group": "P4/mmm", "property": "Bader charges", "method": {"name": "r²SCAN, with Bader's analysis of the density", "program": "our DFT code", "known_error": "In our tests on over 100 crystals, our DFT code's and VASP's mean charges of an element differed by 0.01 e in the median, and by about 0.3 e at most, in perchlorates, where our DFT code's match a calculation with all the electrons."}, "notes": ["Sites are numbered by element in the order of the structure's list, and are given only where an element's atoms differ by 0.05 e or more.", "A Bader charge is not an oxidation state: in a salt it's usually smaller, and in an alloy it also counts how the atoms share the space.", "Our own script averages the atoms' charges, and gives any maximum of the density on a bond between two like atoms of a non-metal or metalloid to those atoms.", "Electrons between the atoms, as in an electride, count as an atom's unless the density has a maximum there.", "The values leave out spin–orbit coupling."], "caution": "The crystal's structure or ground state is in some doubt; see the notes after the results.", "values": {"mean_charges_e": {"Y": 1.5, "Pt": -2.01, "In": -1.34}, "charges_of_unlike_sites_e": {"Y1": 1.62, "Y2": 1.38}, "mean_basin_volumes_Å3": {"Y": 17.4, "Pt": 29.7, "In": 34.1}}, "structure": {"cell": {"a": 3.519, "c": 16.293}, "sites": [["Y", "2g", 0, 0, 0.1034], ["Y", "2g", 0, 0, 0.368], ["Pt", "1c", 0.5, 0.5, 0], ["In", "1d", 0.5, 0.5, 0.5], ["In", "2h", 0.5, 0.5, 0.2381]], "relaxed_in": "r²SCAN", "starting_structure": "a calculated one from the Alexandria database"}, "ground_state": {"method": "r²SCAN", "program": "our DFT code", "energy_above_hull_meV_per_atom": 54, "magnetic_order": "antiferromagnetic", "kind_of_order_is_decided_in_this_method": false}, "notes_on_the_results": {"notes": ["The remaining notes are on the crystal's structure and ground state.", "The magnetic order is undecided, since the lowest states are too close to rank with confidence. Only some starts reach its moments, and DFT often gives such a metal moments that the real one lacks, so this one's may not be real."]}, "run_times": {"this_property": ["Our DFT code, r²SCAN single point with Bader charges (8 atoms, 484 k-points, spin-polarised): 70 s on 4 vCPUs (AMD EPYC)."]}}